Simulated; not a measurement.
{"formula": "AuZn2Ga8", "space_group": "C2/m", "property": "plasma frequency and Fermi velocity", "method": {"name": "r²SCAN", "program": "The DFT code and BoltzTraP2 26.3.1", "known_error": "In our tests on 28 metals, its plasma frequencies missed the measured ones by 13% in the median and were mostly too high, most of all in the magnets Fe and FeSn, at 1.7 and 2.6 times the measured."}, "notes": ["BoltzTraP2 interpolated the bands from 12997 irreducible k-points. The sums over the Fermi surface are at 300 K, without spin–orbit coupling. The plasma frequency is Drude's, unscreened. All electrons are taken to have one mean free path λ, which isn't calculated. Correlations that make electrons heavier are left out."], "values": {"plasma_frequency_eV": 5.57, "rms_fermi_velocity_1e5_m_per_s": 8.87, "resistivity_times_mean_free_path_1e-16_ohm_m2": 15.2, "lowest_plasma_frequency_eV": 4.69, "highest_plasma_frequency_eV": 6.54, "resistivity_times_mean_free_path_along_best_axis_1e-16_ohm_m2": 11.4, "resistivity_times_mean_free_path_along_worst_axis_1e-16_ohm_m2": 20.2}, "structure": {"cell": {"a": 10.662, "b": 8.256, "c": 4.741, "beta": 101.98}, "sites": [["Au", "2a", 0, 0, 0], ["Zn", "4i", 0.1274, 0, 0.5651], ["Ga", "4i", 0.2512, 0, 0.151], ["Ga", "4i", 0.373, 0, 0.7183], ["Ga", "8j", 0.0648, 0.2872, 0.778]], "relaxed_in": "r²SCAN", "starting_structure": "a calculated one from the Alexandria database"}, "ground_state": {"method": "r²SCAN", "program": "dft", "energy_above_hull_meV_per_atom": 105, "magnetic_order": "none"}, "notes_on_the_results": {"notes": ["The plasma frequency is 6.54 eV at 21° from the normal to the ab plane, 5.32 along b and 4.69 along [10−1], with a root mean square of 5.57. On their own k-mesh, these sums have 0.28 states per eV and atom at the Fermi level.", "The resistivity times λ is 11.4 × 10⁻¹⁶ Ω m² at 21° from the normal to the ab plane, 16.7 along b and 20.2 along [10−1], with a harmonic mean of 15.2."]}, "run_times": {"this_property": ["r²SCAN single point with band energies, 21 runs (11 atoms, 252 k-points): from 13 s (bands at 320 k-points) to 1.7 min (bands at 1,856 k-points) on 16 vCPUs, summing to 14 min.", "BoltzTraP2, band interpolation and Boltzmann transport, 4 runs (11 atoms): from 8 s (6 bands, 109 irreducible k-points) to 36 s (7 bands, 2,211 irreducible k-points) on 4 vCPUs (AMD EPYC), summing to 70 s.", "BoltzTraP2, band interpolation and Boltzmann transport, 2 runs (11 atoms, 7 bands): 1.8 min (6,106 irreducible k-points) and 8.5 min (12,997 irreducible k-points) on 32 vCPUs (Intel Xeon).", "Together these used 9.3 vCPU-hours."]}}